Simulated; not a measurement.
{"formula": "NbRhCuIn", "space_group": "F-43m", "property": "Bader charges", "method": {"name": "r²SCAN, with Bader's analysis of the density", "program": "our DFT code", "known_error": "In our tests on over 100 crystals, our DFT code's and VASP's mean charges of an element differed by 0.01 e in the median, and by about 0.3 e at most, in perchlorates, where our DFT code's match a calculation with all the electrons."}, "notes": ["A Bader charge is not an oxidation state: in a salt it's usually smaller, and in an alloy it also counts how the atoms share the space.", "Our own script averages the atoms' charges, and gives any maximum of the density on a bond between two like atoms of a non-metal or metalloid to those atoms.", "The remaining notes are on the crystal's structure and ground state.", "In an intermetallic compound, boride, carbide or silicide of a transition metal, the gap in r²SCAN can be too wide as well as too narrow."], "structure": {"cell": {"a": 6.321}, "sites": [["Nb", "4a", 0, 0, 0], ["Rh", "4c", 0.25, 0.25, 0.25], ["Cu", "4d", 0.75, 0.75, 0.75], ["In", "4b", 0.5, 0.5, 0.5]], "relaxed_in": "r²SCAN", "starting_structure": "a calculated one from the Open Quantum Materials Database"}, "values": {"mean_charges_e": {"Nb": 1.17, "Rh": -1.18, "Cu": -0.28, "In": 0.28}, "mean_basin_volumes_Å3": {"Nb": 14.4, "Rh": 19.1, "Cu": 13.4, "In": 16.2}}, "ground_state": {"method": "r²SCAN", "program": "our DFT code", "energy_above_hull_meV_per_atom": 35, "magnetic_order": "none"}, "run_times": {"this_property": ["Our DFT code, r²SCAN single point with Bader charges (4 atoms, 9×9×9 k-mesh): 9 s on 4 vCPUs (AMD EPYC)."]}}